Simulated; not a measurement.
{"formula": "VMoC", "space_group": "P3m1", "property": "surface energy and work function", "of": {"face": "(1 0 -1 0)", "terminations": ["Mo, with C at 0.86 Å beneath it as cut", "V, with C at 0.86 Å beneath it as cut"]}, "method": {"name": "r²SCAN on a slab", "program": "dft", "known_error": "In our r²SCAN tests, work functions were 0.2 eV too low on average and up to 0.7 (37 faces of 16 crystals), and five elements' mean surface energies within 21% of measurement; compounds' are untested."}, "notes": ["The surface stress is rough: in our test on one face of a metal, it went from 0.8 to 1.9 N/m with the mesh and the thickness.", "The slab's two sides differ, so its energy and stress are their means, and any pair of numbers is in the order of the terminations.", "The slab is bare and stoichiometric. A learned potential (PET-OMat) chose its cut and starting positions, from which r²SCAN relaxed it, with its middle held. A reconstruction may have been missed, and no other thickness was tried."], "structure": {"cell": {"a": 2.97, "c": 4.562}, "sites": [["V", "1a", 0, 0, 0], ["Mo", "1b", "1/3", "2/3", 0.4963], ["C", "1c", "2/3", "1/3", 0.766]], "relaxed_in": "r²SCAN", "starting_structure": "a calculated one from the Alexandria database", "slab": {"atoms": 18, "thickness_A": 15.4, "surface_cell": {"a": 2.97, "b": 4.56, "gamma": 90.0}}}, "values": {"mean_surface_energy_J_per_m2": 3.41, "work_function_eV": [3.52, 3.29], "mean_tensile_surface_stress_averaged_over_directions_N_per_m": 2.5, "outer_atoms_move_out_from_slab_middle_A": [{"Mo": -0.27}, {"V": -0.34}]}, "ground_state": {"method": "r²SCAN", "program": "dft", "energy_above_hull_meV_per_atom": 72, "magnetic_order": "none"}, "notes_on_the_results": {"notes": ["The cut breaks 29.5 V–Mo (2.84 to 2.87 Å), 14.8 Mo–Mo (2.97 Å), 14.8 V–V (2.97 Å), 7.4 Mo–C (2.11 Å) and 7.4 V–C (2.02 Å) bonds per nm², for the two new faces together."]}, "run_times": {"this_property": ["The learned potential PET-OMat, first guess at the structure, which DFT may not use (3 atoms): 7 s on 4 vCPUs (Intel Xeon).", "The learned potential PET-OMat, screening and relaxations of candidate slabs, 3 runs (at most 112 atoms): from 27 s (1 face) to 1.8 min (12 faces) on 16 vCPUs (AMD EPYC), summing to 2.8 min.", "r²SCAN relaxation in a fixed cell, 2 runs (cell with vacuum): 27 s (18 atoms, 104 k-points, 5 steps) and 48 s (21 atoms, 91 k-points, 6 steps) on 16 vCPUs (AMD EPYC).", "r²SCAN relaxation in a fixed cell (9 atoms, 169 k-points, cell with vacuum, 4 steps): 25 s on 4 vCPUs (AMD EPYC).", "r²SCAN single point, 2 runs (cell with vacuum): 24 s (18 atoms, 228 k-points) and 40 s (21 atoms, 190 k-points) on 16 vCPUs (AMD EPYC).", "r²SCAN single point, 4 runs: from 15 s (9 atoms, 361 k-points, cell with vacuum) to 75 s (3 atoms, 5,928 k-points) on 4 vCPUs (AMD EPYC), summing to 2.9 min.", "Together these used 96 vCPU-minutes.", "These runs were for 3 cuts of its faces together."]}}